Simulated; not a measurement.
{"formula": "Dy2O3", "space_group": "Ia-3", "property": "point defect", "of": {"defect": "As on Dy's site", "site": ["Dy", "8a", 0, 0, 0]}, "method": {"name": "DD-RSH-CAM supercell at one k-point, with the atoms relaxed from where r²SCAN left them after a search in PBEsol, and corrected for its size, with r²SCAN's changes of energy in a larger supercell of 160 atoms", "program": "VASP 6.6.1, with our DFT code for the band gap and the permittivities, and pydefect 0.10.1 for the correction", "known_error": "This sort of defect wasn't checked systematically, but donors' levels deeper than 0.1 eV were 0.4 eV from measured ones on average, and anion vacancies' 0.2 eV; those tests had no larger supercell and no relaxation in the hybrid. This method failed a later check on impurities of many sorts, though it would have passed without the cases in Ge. It missed 6 of 24 measured levels, and we allowed at most a fifth. With each missed one put at a band edge, it was off by 19% of the gap on average, and a guess of mid-gap by 28%. That leaves out 82 more, which it hadn't settled or hadn't been run for. Of the 17 in hosts other than Ge it missed 3, and was off by 14%, against that guess's 25%."}, "notes": ["Only the nearest neighbours are listed, so longer bonds may be left out. An element's sites are numbered in the order in which the structure lists them.", "In our tests on nine oxides of Zn, Cd or main-group metals, DD-RSH-CAM's gap was always wider than the measured one, by 0.7 eV on average. So this gap may be too wide, and levels may lie nearer one edge or both than is given.", "The remaining notes are on the crystal's structure and ground state.", "Dy is calculated as trivalent, with its 4f electrons held in the core, so their moment and levels are left out. Its PAW file is pslibrary's, regenerated with an added f projector that was set by agreement with VASP.", "The gap in r²SCAN is usually too narrow, but the 4f levels that are left out, above all Pr's and Tb's, can really lie inside a wide gap, and make the real one narrower still."], "caution": "The crystal's structure or ground state is in some doubt; see the notes after the results.", "structure": {"cell": {"a": 10.598}, "sites": [["Dy", "8a", 0, 0, 0], ["Dy", "24d", 0.2825, 0, 0.25], ["O", "48e", 0.0986, 0.141, 0.6295]], "relaxed_in": "r²SCAN", "starting_structure": "a calculated one from the Materials Project"}, "values": {"host_band_gap_eV": 6.91, "stable_charges": [2, 0, -2], "transition_levels": [{"charges": "+2/0", "above_valence_band_eV": 3.33, "below_conduction_band_eV": 3.58}, {"charges": "0/-2", "above_valence_band_eV": 5.51, "below_conduction_band_eV": 1.4}]}, "ground_state": {"method": "r²SCAN", "program": "our DFT code", "energy_above_hull_meV_per_atom": 0, "magnetic_order_without_4f_moments": "none"}, "notes_on_the_results": {"notes": ["Charges from +2 to −2 were calculated, in a supercell of 80 atoms whose images lie 10.6 Å apart. There, at one mean-value k-point, away from Γ, VASP relaxed 32 defect structures with PBEsol, and then, with r²SCAN, the best at each charge that the defect held. A relaxation stops, often at its first step in the second functional, once it is predicted to gain under 4 meV more in the first or 8 meV in the second, and that gain is counted. One that runs out of steps may have up to 50 meV left. The size correction (after Kumagai and Oba) uses a static permittivity of 12.8. Each of two sites of Dy had its own search through the charges. The numbers here are for the site Dy1, on which the defect costs least in r²SCAN, to within 0.05 eV, at a charge of 0.", "VASP then relaxed the perfect cell and five of the defect's structures in DD-RSH-CAM, on the same lattice. The perfect cell's atoms moved by up to 0.02 Å, which gained 0.08 eV, and the defect's structures were given the same moves beforehand. The valence-band top is the perfect cell's highest level, moved by r²SCAN's step from its k-point to the true top. The gap of 6.91 eV is DD-RSH-CAM's by our DFT code on r²SCAN's structure, plus the 0.02 eV by which relaxing widened it at the cell's k-point. The 4f electrons of Dy are held in the core, so any band edge, level or trapping that they would bring is left out. DD-RSH-CAM's share of exact exchange falls from 100% at short range to 26% at long range, which is the inverse of the crystal's electronic permittivity, and is half way between at 0.4 Å.", "With r²SCAN, VASP also relaxed the states that are stable or nearly so in a larger supercell, of 160 atoms whose images lie 15.0 Å apart, and corrected them likewise. That changed their energies by −0.05 eV at +2, −0.07 eV at +1, +0.03 eV at 0, −0.01 eV at −1 and −0.05 eV at −2. DD-RSH-CAM wasn't run in that cell, and its energies at those charges are given the same changes.", "As the Fermi level rises through the gap, the defect's charge goes from +2 to 0, then −2. (+2/0) lies 3.33 eV above the valence-band top and 3.58 eV below the conduction-band bottom. It takes more than one electron at once (negative U), and there the charge +1 lies 0.61 eV higher. (0/−2) lies 5.51 eV above the valence-band top and 1.40 eV below the conduction-band bottom. It takes more than one electron at once (negative U), and there the charge −1 lies 0.69 eV higher.", "Counting from the valence-band top, the study from r²SCAN's energies, in HSE06's gap of 5.5 eV, has (+2/0) at 2.43 eV; (0/−2) at 4.33 eV. That puts (+2/0) 3.05 eV and (0/−2) 1.15 eV below HSE06's conduction-band bottom.", "At a charge of +2, it has 6 O at 1.88 Å, where Dy had 6 O at 2.28 Å. At a charge of 0, it has 3 O at 1.81 Å, where Dy had 6 O at 2.28 Å (of which 3 O are now 2.92 to 3.05 Å away), and lies 0.5 Å off the site. At a charge of −2, it has 3 O at 2.11 to 2.17 Å, where Dy had 6 O at 2.28 Å (of which 3 O are now 3.26 Å away), and lies 1.0 Å off the site.", "The defect's own relaxation in DD-RSH-CAM gained 0.12 eV at +2, 0.56 eV at +1, 0.19 eV at 0, 0.07 eV at −1 and 0.05 eV at −2.", "The levels on the other site are only for information, and are from r²SCAN's energies in the first supercell, counted from HSE06's valence-band top. On Dy2 it costs 0.09 eV more in mid-gap, and has (+2/0) at 2.28 eV.", "The functionals r²SCAN, HSE06 and DD-RSH-CAM agree that this defect can turn positive (a donor level) or negative (an acceptor level), and that it is stable at a charge of +2, 0 and −2. A level counts here however deep it is, and needn't dope the crystal. Of the levels that can be compared, (+2/0) differs most: r²SCAN, HSE06 and DD-RSH-CAM put it 44%, 44% and 48% of the way up their gaps, and differ by 4% of the gap. These results aren't independent: each hybrid starts from r²SCAN's structures and spins and tries no other charge, and r²SCAN takes HSE06's band edges.", "The remaining notes are on the crystal's structure and ground state.", "Only estimates put some other structures of this formula higher, so one may still be lower. They rest partly on a stored DFT result in VASP's r²SCAN+rVV10, shifted by a fit to the scale of our DFT code's r²SCAN, and partly on a structure that a learned potential relaxed, and DFT didn't."]}, "run_times": {"this_property": ["Our DFT code, r²SCAN DFPT permittivity and Born charges with their ground state (40 atoms, 3×3×3 k-mesh): 87 s on 16 vCPUs (AMD EPYC).", "Our DFT code, RPA@r²SCAN dielectric matrix at one q-point with its ground state (40 atoms, 1 k-point, 2,483 empty bands, 100 eV screening cutoff): 50 s on 16 vCPUs (AMD EPYC).", "Our DFT code, DD-RSH-CAM single point (40 atoms, 2×2×2 k-mesh): 90 s on 16 vCPUs (AMD EPYC).", "Our DFT code, DD-RSH-CAM's screened stand-in single point with band energies (40 atoms, 2×2×2 k-mesh, bands at 2 k-points): 3.1 min on 16 vCPUs (AMD EPYC).", "Our DFT code, r²SCAN single point (40 atoms, 3×3×3 k-mesh): 10 s on 4 vCPUs (AMD EPYC).", "Our DFT code, HSE06 single point with band energies (40 atoms, 2×2×2 k-mesh, bands at 2 k-points): 2.6 min on 16 vCPUs (AMD EPYC).", "Our DFT code, r²SCAN single point with band energies (40 atoms, 32 k-points, bands at 4 k-points): 18 s on 4 vCPUs (AMD EPYC).", "Our DFT code, r²SCAN DFPT Γ-point phonons, permittivity and Born charges with their ground state (40 atoms, 3×3×3 k-mesh): 9.3 min on 16 vCPUs (AMD EPYC).", "pydefect, finite-size charge corrections, 33 runs: 2 to 4 s each on 4 vCPUs (AMD EPYC), summing to 90 s.", "Its runs, timed or not, include those on the perfect crystal, and the semilocal search for the defect's structures."]}}